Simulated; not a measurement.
{"formula": "MgS", "space_group": "Fm-3m", "property": "surface energy and band edges", "of": {"face": "(1 1 0)", "termination": "half a plane of MgS, with MgS at 1.84 Å beneath it as cut"}, "method": {"name": "r²SCAN on a slab, with HSE06 for the band edges that are marked so", "program": "dft", "known_error": "In our tests on ten faces, ionisation energies were on average 0.4 eV off in HSE06 and 0.8 in r²SCAN, and up to 1.1 and 1.7 too low (MgO), and seven faces' affinities 0.3 and 0.4 eV off on average, and up to 0.9 and 1.2; the surface energy is untested."}, "notes": ["The cut leaves half of one plane on each side, and a face that ends in a whole plane can have very different values.", "The cut breaks 20.9 Mg–S (2.60 Å) bonds per nm², for the two new faces together.", "The slab is bare and stoichiometric. A learned potential (PET-OMat) chose its cut and starting positions, from which r²SCAN relaxed it, with its middle held. A reconstruction may have been missed.", "The remaining notes are on the crystal's structure and ground state.", "The gap in r²SCAN is typically 20 to 30% too narrow, by our tests."], "caution": "The crystal's structure or ground state is in some doubt; see the notes after the results.", "structure": {"cell": {"a": 5.204}, "sites": [["Mg", "4a", 0, 0, 0], ["S", "4b", 0.5, 0.5, 0.5]], "relaxed_in": "r²SCAN", "starting_structure": "a measured one from the Crystallography Open Database", "slab": {"atoms": 44, "thickness_A": 20.2, "surface_cell": {"a": 5.2, "b": 7.36, "gamma": 90.0}}}, "values": {"surface_energy_J_per_m2": 0.78, "ionisation_energy_eV": 5.69, "electron_affinity_eV": 2.23, "ionisation_energy_hse06_eV": 6.02, "electron_affinity_hse06_eV": 2.22, "gap_at_face_eV": 3.46, "tensile_surface_stress_averaged_over_directions_N_per_m": 0.7, "outer_atoms_move_out_from_slab_middle_A": {"Mg": -0.33, "S": -0.02}}, "ground_state": {"method": "r²SCAN", "program": "dft", "energy_above_hull_meV_per_atom": 0, "magnetic_order": "none"}, "notes_on_the_results": {"notes": ["Another cut of this face gives 1.04 J/m².", "The remaining notes are on the crystal's structure and ground state.", "Learned potentials relaxed some other structures of this formula and put them higher, and DFT didn't calculate them, so one may still be lower."]}, "run_times": {"this_property": ["The learned potential PET-OMat, screening and relaxations of candidate slabs, 3 runs (at most 128 atoms): from 19 s (1 face) to 50 s (7 faces) on 16 vCPUs, summing to 1.7 min.", "r²SCAN relaxation in a fixed cell, 3 runs (cell with vacuum): from 8 s (12 atoms, 25 k-points, 4 steps) to 18 s (16 atoms, 20 k-points, 3 steps) on 4 vCPUs (AMD EPYC), summing to 36 s.", "r²SCAN relaxation in a fixed cell, 7 runs (cell with vacuum): from 21 s (26 atoms, 16 k-points, 4 steps) to 4.0 min (72 atoms, 8 k-points, 4 steps) on 16 vCPUs, summing to 8.1 min.", "r²SCAN single point, 15 runs: from 1 s (2 atoms, 360 k-points) to 23 s (32 atoms, 6 k-points, cell with vacuum) on 4 vCPUs (AMD EPYC), summing to 1.9 min.", "r²SCAN single point, 5 runs (cell with vacuum): from 10 s (36 atoms, 16 k-points) to 39 s (72 atoms, 8 k-points) on 16 vCPUs, summing to 1.9 min.", "r²SCAN single point with band energies, 3 runs: from 1 s (2 atoms, 5×5×5 k-mesh, bands at 1 k-point) to 10 s (16 atoms, 36 k-points, bands at 23 k-points, cell with vacuum) on 4 vCPUs (AMD EPYC), summing to 12 s.", "r²SCAN single point with band energies, 4 runs (cell with vacuum): from 17 s (22 atoms, 24 k-points, bands at 33 k-points) to 3.2 min (72 atoms, 8 k-points, bands at 18 k-points) on 16 vCPUs, summing to 4.7 min.", "HSE06 single point with band energies (2 atoms, 5×5×5 k-mesh, bands at 3 k-points): 8 s on 16 vCPUs (Intel Xeon).", "HSE06 single point, 5 runs (cell with vacuum): from 19 s (12 atoms, 16 k-points) to 16 min (52 atoms, 6 k-points) on 16 vCPUs, summing to 23 min.", "Together these used 11 vCPU-hours.", "These runs were for 5 cuts of its faces together."]}}